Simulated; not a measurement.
{"formula": "Ag6Zn7", "space_group": "R-3m", "property": "electric field gradients and quadrupole couplings", "method": {"name": "r²SCAN", "program": "dft", "known_error": "In our tests on 74 crystals, 83 quadrupole couplings of various elements lay typically 10% from the measured ones, and within 25% four times in five, though small ones can be far off."}, "notes": ["The gradients are for atoms at rest. Vzz is the tensor's principal value of largest size. A coupling is the size of eQVzz/h, for the isotope's tabulated quadrupole moment Q (Stone, IAEA, INDC(NDS)-0833, 2021). A site's number counts its element's sites in the structure's order."], "caution": "Some of these results are doubtful; see the notes after them.", "structure": {"cell": {"a": 5.067, "c": 27.039}, "sites": [["Ag", "6c", 0, 0, 0.1668], ["Ag", "6c", 0, 0, 0.3456], ["Ag", "6c", 0, 0, 0.4507], ["Zn", "3a", 0, 0, 0], ["Zn", "18h", 0.1654, 0.8346, 0.7445]], "relaxed_in": "r²SCAN", "starting_structure": "a calculated one from the Alexandria database"}, "values": {"sites": {"Ag1": {"Vzz_1e21_V_per_m2": -0.78, "asymmetry": 0.0}, "Ag2": {"Vzz_1e21_V_per_m2": -2.22, "asymmetry": 0.0}, "Ag3": {"Vzz_1e21_V_per_m2": -0.57, "asymmetry": 0.0}, "Zn1": {"Vzz_1e21_V_per_m2": -4.23, "asymmetry": 0.0, "Vzz_axis": "along c", "isotope": "67Zn", "quadrupole_coupling_size_MHz": 12.5, "highest_NQR_line_MHz": 3.75}, "Zn2": {"Vzz_1e21_V_per_m2": -3.19, "asymmetry": 0.01, "Vzz_axis": "at 31° to its shortest bond (to Zn)", "isotope": "67Zn", "quadrupole_coupling_size_MHz": 9.42, "highest_NQR_line_MHz": 2.83}}}, "ground_state": {"method": "r²SCAN", "program": "dft", "energy_above_hull_meV_per_atom": 0, "magnetic_order": "none"}, "notes_on_the_results": {"notes": ["At Ag1, Ag2 and Ag3, a coarser mesh of k-points may change the gradient by up to a quarter, or by 0.04 × 10²¹ V/m² where it is small."]}, "run_times": {"this_property": ["r²SCAN single point with electric field gradients (13 atoms, 1,323 k-points): 15 s on 16 vCPUs (AMD EPYC).", "r²SCAN single point with electric field gradients (13 atoms, 500 k-points): 31 s on 4 vCPUs (Intel Xeon).", "Together these used 6.1 vCPU-minutes."]}}